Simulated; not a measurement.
{"formula": "SrEuZrTiO6", "space_group": "F-43m", "property": "electric field gradients and quadrupole couplings", "method": {"name": "r²SCAN", "program": "dft", "known_error": "In our tests on 74 crystals, none a known magnet or with a U, 83 quadrupole couplings lay typically 10% from the measured ones, but small ones can be far off, and in four salts with nearly degenerate d orbitals Fe's Mössbauer splittings were mostly 1.6 to 3 times too large."}, "notes": ["The gradients are for atoms at rest. Vzz is the tensor's principal value of largest size. A coupling is the size of eQVzz/h, for the isotope's tabulated quadrupole moment Q (Stone, IAEA, INDC(NDS)-0833, 2021).", "Spin–orbit coupling is left out, which can move the gradients at and beside Eu. In our tests it moved some heavy elements' by next to nothing, and Bi's in Bi₂Se₃ by over half.", "The gradients are those of the magnetic state, whose order, uneven filling of the orbitals or slight distortion can give a site a gradient or an asymmetry that the structure's symmetry forbids. Where it makes a site's atoms differ, the largest is given. An NQR line leaves out the hyperfine field of that order, which would split it.", "The remaining notes are on the crystal's structure and ground state.", "r²SCAN can make the volume of a compound of divalent Eu 5% too small.", "r²SCAN can choose the wrong magnetic order in a metal."], "caution": "Some of these results are doubtful; see the notes after them.", "values": {"sites": {"Sr": {"Vzz_1e21_V_per_m2": 0.0}, "Eu": {"Vzz_1e21_V_per_m2": 0.0}, "Zr": {"Vzz_1e21_V_per_m2": 0.0}, "Ti": {"Vzz_1e21_V_per_m2": 0.0}, "O": {"Vzz_1e21_V_per_m2": 0.8, "asymmetry": 0.8, "Vzz_axis": "along ⟨110⟩", "isotope": "17O", "quadrupole_coupling_size_MHz": 0.495, "highest_NQR_line_MHz": 0.135}}}, "structure": {"cell": {"a": 8.042}, "sites": [["Sr", "4a", 0, 0, 0], ["Eu", "4b", 0.5, 0.5, 0.5], ["Zr", "4c", 0.25, 0.25, 0.25], ["Ti", "4d", 0.75, 0.75, 0.75], ["O", "24g", 0.5072, 0.25, 0.25]], "relaxed_in": "r²SCAN", "starting_structure": "a calculated one from the Materials Project"}, "ground_state": {"method": "r²SCAN", "program": "dft", "energy_above_hull_meV_per_atom": 51, "magnetic_order": "ferromagnetic", "kind_of_order_is_decided_in_this_method": false}, "notes_on_the_results": {"notes": ["By Löwdin's projections, O's p orbital along the axis of Vzz holds 1.66 electrons, and the two across it 1.66 each on average. These counts move charge from anions to cations, so they compare only between sites with like neighbours, and to about 0.03 electron. In our tests an imbalance of under 0.2 electron followed the gradient poorly.", "Where the asymmetry is near 1, Vzz's sign and axis say little.", "The remaining notes are on the crystal's structure and ground state.", "The magnetic order is undecided, since the lowest states are too close to rank with confidence.", "r²SCAN puts europium's filled 4f states too high, which often closes a gap, and then makes its magnetic order unreliable. In that functional the crystal's electrons nearly fill whole bands, so the real one may well be a semiconductor."]}, "run_times": {"this_property": ["r²SCAN single point with electric field gradients (10 atoms, 15×15×15 k-mesh, spin-polarised): 22 s on 16 vCPUs (AMD EPYC).", "r²SCAN single point with electric field gradients (10 atoms, 11×11×11 k-mesh, spin-polarised): 1.9 min on 4 vCPUs (Intel Xeon).", "r²SCAN single point (10 atoms, 864 k-points, spin-polarised): 99 s on 4 vCPUs (Intel Xeon).", "Together these used 20 vCPU-minutes."]}}